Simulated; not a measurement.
{"formula": "C26H28N4O10", "space_group": "P-1", "property": "effective masses", "method": {"name": "r²SCAN+rVV10 without spin–orbit coupling or phonons, as the bare bands' conductivity masses, averaged over each edge's carriers at 300 K", "program": "The DFT code and BoltzTraP2 26.3.1"}, "notes": ["A carrier's mass is the harmonic mean over directions.", "The distance to the next band is the least at one k-point, among the states within 0.1 eV of the edge.", "A density-of-states mass gives the effective density of states at 300 K, and can lie under the conductivity mass where a band isn't parabolic.", "Values are capped at 50 mₑ. A heavier mass is only rough, and the interpolation's noise can make it far too light.", "Coordinates of k are in the reciprocal axes of the conventional cell."], "caution": "The crystal's structure or ground state is in some doubt; see the notes after the results.", "structure": {"cell": {"a": 4.808, "b": 10.875, "c": 12.665, "alpha": 112.27, "beta": 96.28, "gamma": 93.5}, "sites": [["C", "2i", 0.0242, 0.0439, 0.4718], ["C", "2i", 0.0441, 0.4292, 0.3423], ["C", "2i", 0.0498, 0.5035, 0.2637], ["C", "2i", 0.1174, 0.8766, 0.6844], ["C", "2i", 0.1425, 0.6995, 0.0944], ["C", "2i", 0.1646, 0.9679, 0.6256], ["C", "2i", 0.1792, 0.3, 0.2947], ["C", "2i", 0.1837, 0.8988, 0.051], ["C", "2i", 0.26, 0.1412, 0.5139], ["C", "2i", 0.3164, 0.2305, 0.4538], ["C", "2i", 0.394, 0.0647, 0.6656], ["C", "2i", 0.4416, 0.1516, 0.6101], ["C", "2i", 0.4369, 0.7056, 0.953], ["H", "2i", 0.0659, 0.3411, 0.7576], ["H", "2i", 0.0152, 0.9246, 0.1037], ["H", "2i", 0.0955, 0.2439, 0.2045], ["H", "2i", 0.1738, 0.59, 0.6458], ["H", "2i", 0.1186, 0.9011, 0.9665], ["H", "2i", 0.1564, 0.4951, 0.4266], ["H", "2i", 0.2069, 0.599, 0.0739], ["H", "2i", 0.3694, 0.9715, 0.0931], ["H", "2i", 0.3529, 0.2398, 0.0172], ["H", "2i", 0.3595, 0.7089, 0.87], ["H", "2i", 0.4058, 0.3202, 0.3019], ["H", "2i", 0.3788, 0.7726, 0.3588], ["H", "2i", 0.4516, 0.6023, 0.9422], ["H", "2i", 0.4629, 0.9278, 0.2596], ["O", "2i", -0.0147, 0.7458, 0.1686], ["O", "2i", 0.084, 0.3884, 0.7028], ["O", "2i", 0.1652, 0.467, 0.1775], ["O", "2i", 0.2794, 0.8792, 0.767], ["O", "2i", 0.4787, 0.6858, 0.5158], ["N", "2i", 0.1254, 0.2136, 0.3567], ["N", "2i", 0.2481, 0.765, 0.0354]], "relaxed_in": "r²SCAN+rVV10", "starting_structure": "a measured one from the Crystallography Open Database"}, "values": {"electron_mass_mₑ": 4.1, "electron_masses_by_direction_mₑ": {"along a": 1.4, "at 6° from b": "over 50", "at 5° from the normal to the ab plane": "over 50"}, "electron_density_of_states_mass_mₑ": 5.8, "effective_density_of_conduction_states_at_300_K_per_cm3": 3.5e+20, "conduction_bottom_at": "zone-boundary point k = (0.5, 0.5, −0.5)", "distance_to_the_next_conduction_band_eV": 1.63, "hole_mass_mₑ": 9.6, "hole_masses_by_direction_mₑ": {"along a": 3.4, "at 6° from c": "over 50", "at 2° from the normal to the ac plane": "over 50"}, "hole_density_of_states_mass_mₑ": 8.0, "effective_density_of_valence_states_at_300_K_per_cm3": 5.6e+20, "valence_top_at": "zone-boundary point k = (0.5, 0.5, −0.5)", "distance_to_the_next_valence_band_eV": 0.02}, "ground_state": {"method": "r²SCAN+rVV10", "program": "dft", "energy_above_hull_meV_per_atom": 167, "magnetic_order": "none"}, "notes_on_the_results": {"notes": ["Electrons, whose edge lies at the zone-boundary point k = (0.5, 0.5, −0.5): 1.39 mₑ along a, 250 at 6° from b and 1500 at 5° from the normal to the ab plane, with a harmonic mean of 4.15. Their density-of-states mass, with all bands and valleys, is 5.78 mₑ. At the edge's own wavevector, the next band lies 1.73 eV higher. Among the states within 0.1 eV of the edge, that vertical distance falls to about 1.63 eV.", "Holes, whose edge lies at the zone-boundary point k = (0.5, 0.5, −0.5): 3.37 mₑ along a, 80 at 6° from c and 460 at 2° from the normal to the ac plane, with a harmonic mean of 9.64. Their density-of-states mass, with all bands and valleys, is 7.96 mₑ. At the edge's own wavevector, the next band lies 0.07 eV lower. Among the states within 0.1 eV of the edge, that vertical distance falls to about 0.02 eV.", "The remaining notes are on the crystal's structure and ground state.", "In our tests on crystals of molecules, so narrow a gap in r²SCAN+rVV10 was typically 25 to 40% narrower than HSE06's, which may itself be too narrow."], "on_the_method": {"known_error": "We have no test on crystals of molecules or on bands as narrow as its electrons' and holes', whose masses depend strongly on the functional, and whose real carriers often hop as small polarons."}}, "run_times": {"this_property": ["r²SCAN+rVV10 single point with band energies, 5 runs (68 atoms, 20 k-points): from 10 s (bands at 1 k-point) to 79 s (bands at 128 k-points) on 16 vCPUs, summing to 4.0 min.", "BoltzTraP2, band interpolation and Boltzmann transport (68 atoms, 6 bands, 154 irreducible k-points): 3 s on 4 vCPUs (AMD EPYC).", "Together these used 63 vCPU-minutes."]}}